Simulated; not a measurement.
{"formula": "ZrMo6S8", "space_group": "R-3", "property": "Bader charges", "method": {"name": "r²SCAN, with Bader's analysis of the density", "program": "our DFT code", "known_error": "In our tests on over 100 crystals, our DFT code's and VASP's mean charges of an element differed by 0.01 e in the median, and by about 0.3 e at most, in perchlorates, where our DFT code's match a calculation with all the electrons."}, "notes": ["A Bader charge is not an oxidation state: in a salt it's usually smaller, and in an alloy it also counts how the atoms share the space.", "Our own script averages the atoms' charges, and gives any maximum of the density on a bond between two like atoms of a non-metal or metalloid to those atoms."], "caution": "The crystal's structure or ground state is in some doubt; see the notes after the results.", "structure": {"cell": {"a": 9.054, "c": 11.074}, "sites": [["Zr", "3a", 0, 0, 0], ["Mo", "18f", 0.0203, 0.1779, 0.4002], ["S", "6c", 0, 0, 0.2313], ["S", "18f", 0.0089, 0.6199, 0.7482]], "relaxed_in": "r²SCAN", "starting_structure": "a calculated one from the Alexandria database"}, "values": {"mean_charges_e": {"Zr": 2.11, "Mo": 0.95, "S": -0.98}, "mean_basin_volumes_Å3": {"Zr": 14.5, "Mo": 13.1, "S": 21.1}}, "ground_state": {"method": "r²SCAN", "program": "our DFT code", "energy_above_hull_meV_per_atom": 16, "magnetic_order": "none"}, "notes_on_the_results": {"notes": ["The remaining notes are on the crystal's structure and ground state.", "In r²SCAN, a gap as narrow as this crystal's is often half the real one, or less."]}, "run_times": {"this_property": ["Our DFT code, r²SCAN single point with Bader charges (15 atoms, 128 k-points): 33 s on 4 vCPUs (AMD EPYC)."]}}